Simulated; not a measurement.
{"formula": "NaMgTiCl6", "space_group": "C2/c", "property": "refractive index and optical absorption", "method": {"name": "r²SCAN+U by independent particles, moved to HSE06's gap, without excitons, local fields, phonons or spin–orbit coupling", "program": "dft", "known_error": "We have no test on magnets, and in our tests on 54 other crystals with direct gaps over 1.2 eV, it missed the refractive index measured below the gap by 3% on average."}, "notes": ["In a magnet one shift for all transitions is crude, and those within an ion's own shell, which colour many such crystals, are missing.", "The onsets share the error of HSE06's gap. In our tests on 44 magnetic insulators of 3d metals, HSE06 missed the measured gap, mostly an edge of absorption, by 0.7 eV on average, and was usually too wide.", "Coordinates of k are in the reciprocal axes of the conventional cell.", "The remaining notes are on the crystal's structure and ground state.", "The crystal's structure is within 0.1 Å of space group P-31c.", "In our tests on five chlorides and bromides, the gap in r²SCAN with a U was up to 1.5 eV too narrow.", "r²SCAN+U can choose the wrong magnetic order, or give one to a crystal that really has none.", "A U can give moments to a compound with one d electron that really has none, as it does the metal SrVO₃, and VO₂, whose ions really pair.", "With a U, an order of the d orbitals can distort a crystal far more than it really does."], "caution": "Some of these results are doubtful; see the notes after them.", "values": {"refractive_index_at_long_wavelengths": 1.75, "electronic_permittivity": 3.07, "refractive_index_at_589_nm": 1.79, "refractive_index_at_589_nm_by_polarisation": {"at 17° from c": 1.76, "at 17° from a": 1.79, "along b": 1.81}, "birefringence_at_long_wavelengths": 0.037, "birefringence_at_589_nm": 0.045, "abbe_number": null, "onset_of_direct_absorption_at_1_per_μm_eV": 2.87, "onset_above_band_gap_eV": 0.18, "onset_of_direct_absorption_at_10_per_μm_eV": 4.61, "direct_absorption_at_589_nm_per_μm": 0, "efficiency_of_an_ideal_solar_cell_0.5_μm_thick_by_direct_absorption_percent": 2.3}, "structure": {"cell": {"a": 6.39, "b": 10.941, "c": 12.253, "beta": 90.3}, "sites": [["Na", "4a", 0, 0, 0], ["Mg", "4e", 0, 0.3319, 0.25], ["Ti", "4e", 0, 0.6675, 0.25], ["Cl", "8f", 0.1407, 0.4971, 0.8642], ["Cl", "8f", 0.1755, 0.1832, 0.8643], ["Cl", "8f", 0.1838, 0.1764, 0.3634]], "relaxed_in": "r²SCAN+U (U = 1.4 eV on Ti)", "starting_structure": "a calculated one from the Alexandria database"}, "ground_state": {"method": "r²SCAN+U", "program": "dft", "energy_above_hull_meV_per_atom": 0, "magnetic_order": "ferromagnetic", "kind_of_order_is_decided_in_this_method": false}, "notes_on_the_results": {"notes": ["Every transition is moved up by 0.98 eV, which makes the least direct gap 2.69 eV, as in HSE06. That is also its band gap.", "The transition across r²SCAN+U's least direct gap, at the zone-boundary point k = (0, 1, 0), is forbidden or nearly so: its Kane energy 2|p|²/m is under 0.01 eV. The first transition at that point whose mean Kane energy is 1 eV or more lies 2.37 eV higher.", "Some polarisation reaches 1 per μm at 2.86 eV, but from 3.04 to 3.99 eV none does, and only at 4.52 eV do they all. The first polarisation lies along b and the last along b, 0° apart. In between, the strongest absorption falls back to 0.00 per μm, at 3.26 eV.", "Up to 10 eV, the mean ε₂, smoothed by 0.1 eV, has 6 peaks, of which the lowest in energy and the most prominent are 0.13 at 2.9 eV, 1.7 at 5.3 eV, 2.5 at 7.3 eV and 2.0 at 8.0 eV.", "The mean index rises by 0.0319 from 656 to 486 nm, for an Abbe number of 24.7, which doesn't count, since the crystal absorbs at or near those wavelengths.", "Sunlight (AM1.5G) offers 4.1 mA/cm² above the band gap of 2.69 eV, of which a film 500 nm thick on a mirror, with no reflection at its front, absorbs 1.1. With only the radiative loss of a perfect absorber with that gap, a film's efficiency would be 2.3%.", "A weaker band lies below the main absorption, and the onset at 1 per μm may be either's.", "The remaining notes are on the crystal's structure and ground state.", "The crystal's relaxation began in space group P-31c with 18 atoms in the primitive cell, and didn't keep that symmetry.", "The magnetic order is undecided, since the lowest states are too close to rank with confidence."]}, "run_times": {"this_property": ["HSE06 single point with band energies (18 atoms, 24 k-points, bands at 2 k-points, spin-polarised): 59 s on 16 vCPUs (Intel Xeon).", "r²SCAN+U single point with independent-particle optics (18 atoms, 108 k-points, 163 bands, k·p interpolation between the k-points, spin-polarised): 1.9 min on 16 vCPUs (Intel Xeon).", "r²SCAN+U single point with independent-particle optics (18 atoms, 108 k-points, 1 k-point for the optics, 41 empty bands, spin-polarised): 52 s on 16 vCPUs (Intel Xeon).", "Together these used 60 vCPU-minutes."]}}